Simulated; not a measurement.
{"material": "amorphous P₂O₅ on GaN", "family": "amorphous insulators on GaN and silicon carbide", "design": {"channel": "GaN", "host": "P", "guest": null, "share": 0.1, "nitrogen": 0}, "what": "one cell of amorphous P₂O₅", "formula": "O80P32", "method": "Quenched from the melt with the learned potential PET-MAD, which also gave the vibrations, and relaxed with its cell in r²SCAN (our DFT code). The gap with vibrations is from one snapshot, so its difference from the gap at rest is noisy. A gap is at Γ. It passes over one filled level for every 20 anions, and up to as many empty ones that are spread over fewer than ten atoms. The optical permittivity is from r²SCAN in VASP.", "check_against_measurements": {"summary": "Barriers for holes were compared with 18 photoemission values from three groups, mostly of simple oxides on GaN. A change of insulator within one group's values was 0.63 eV off, against 1.03 eV for predicting no change, but among the metal oxides alone it was hardly better than predicting no change. Barriers for electrons failed the same check (1.6 eV off, no better than no change), and oxynitrides, the interface's own dipole and the other properties are unchecked.", "properties": {"barrier for holes": {"bar": "missed, with an error in a change of 0.63 eV, where 0.5 was allowed and predicting no change gives 1.03", "least_change_taken_as_resolved": "0.65 eV"}}, "failed": {"barrier for electrons": "an error in a change of 1.63 eV, against a bar of 0.50 and 1.60 for predicting no change"}}, "known_limit": "Against 12 measured cases on GaN and SiC, ten of this method's conduction edges were within about 0.8 eV, as often high as low. MgO's was about 3 eV too low, and that of an oxide of Al and Ti 1.5 eV too high. So a change in the barrier for electrons between insulators was no better than predicting none.", "caveats": ["By our own rule, a cell is partly crystallised if its cations' strongest Bragg peak is over half a perfect crystal's. Glassy ones have 0.15 to 0.4 of it, and some lie between.", "The hybrid's gaps of these glasses can miss those of real films by about 2 eV either way. Silica's is 9.9 eV against a measured 8.9 (Afanas'ev and Stesmans, 2000), and MgO's barriers on GaN are 2.3 eV for holes and 0.1 for electrons, against a measured 1.2 and 2.8 (Supardan and colleagues, 2019)."], "quench_ps": 13.8, "partly_crystallised": false, "density_g_cm3": 1.619, "optical_permittivity_zz": 1.817, "gap_ev": {"r2scan": 5.08, "hse06": 6.191, "dielectric_dependent_pbe0": 10.195, "dielectric_dependent_pbe0_with_vibrations": 9.338}, "cations": {"P": {"anions_around": 4.0, "median_bond_angstrom": 1.591}}, "largest_force_left_ev_angstrom": 0.149, "structure_from_learned_potential": {"lattice_angstrom": [[13.556, 0.0, 0.0], [0.0, 13.556, 0.0], [0.0, 0.0, 13.556]], "sites_fractional": [["O", 0.9758, 0.5609, 0.9295], ["O", 0.8108, 0.0668, 0.3776], ["O", 0.501, 0.9398, 0.7377], ["P", 0.1665, 0.4378, 0.7535], ["P", 0.3122, 0.2878, 0.8474], ["O", 0.1836, 0.5263, 0.1868], ["O", 0.7553, 0.3215, 0.7378], ["P", 0.0362, 0.5831, 0.8446], ["P", 0.6471, 0.0063, 0.1464], ["O", 0.4588, 0.9149, 0.5548], ["P", 0.0287, 0.2515, 0.2862], ["O", 0.5903, 0.915, 0.2506], ["O", 0.3897, 0.3165, 0.9136], ["P", 0.7868, 0.6651, 0.3783], ["P", 0.0896, 0.7157, 0.0756], ["P", 0.9961, 0.1878, 0.5685], ["O", 0.0858, 0.3823, 0.7105], ["O", 0.0607, 0.5747, 0.3271], ["P", 0.252, 0.3887, 0.443], ["O", 0.298, 0.7767, 0.1416], ["O", 0.4301, 0.7493, 0.7088], ["O", 0.4668, 0.9508, 0.9155], ["O", 0.9239, 0.8111, 0.8516], ["P", 0.458, 0.6605, 0.655], ["O", 0.5729, 0.961, 0.0641], ["O", 0.5994, 0.0643, 0.8452], ["O", 0.4006, 0.9097, 0.0809], ["P", 0.1201, 0.5969, 0.2398], ["O", 0.7537, 0.1413, 0.7171], ["O", 0.1937, 0.0261, 0.9102], ["O", 0.2979, 0.2997, 0.4842], ["O", 0.7397, 0.8882, 0.3714], ["O", 0.9416, 0.1193, 0.4918], ["O", 0.6047, 0.8517, 0.6012], ["O", 0.2821, 0.4862, 0.5082], ["O", 0.3594, 0.6057, 0.6143], ["P", 0.545, 0.9552, 0.6316], ["O", 0.2295, 0.5032, 0.683], ["O", 0.7078, 0.6848, 0.4486], ["O", 0.0739, 0.6977, 0.8428], ["O", 0.8047, 0.696, 0.2775], ["P", 0.8687, 0.1366, 0.744], ["O", 0.2403, 0.2036, 0.891], ["O", 0.2437, 0.8786, 0.9969], ["O", 0.0933, 0.8748, 0.8919], ["O", 0.3421, 0.2413, 0.7431], ["O", 0.9064, 0.0385, 0.761], ["P", 0.0251, 0.3767, 0.4555], ["O", 0.2263, 0.8824, 0.2806], ["O", 0.0753, 0.1435, 0.8221], ["O", 0.7015, 0.2362, 0.8702], ["O", 0.118, 0.8111, 0.1398], ["O", 0.978, 0.296, 0.5219], ["O", 0.1694, 0.6789, 0.0138], ["O", 0.2411, 0.3771, 0.8196], ["P", 0.0215, 0.7856, 0.8958], ["P", 0.756, 0.9887, 0.4404], ["O", 0.9871, 0.0058, 0.3467], ["P", 0.8699, 0.5811, 0.7157], ["O", 0.4323, 0.091, 0.0387], ["O", 0.3954, 0.4198, 0.651], ["P", 0.3377, 0.8182, 0.0417], ["O", 0.8813, 0.2166, 0.8297], ["O", 0.1875, 0.6969, 0.2648], ["O", 0.7768, 0.8591, 0.7433], ["O", 0.788, 0.4465, 0.5027], ["O", 0.9873, 0.5786, 0.7392], ["O", 0.1337, 0.5221, 0.8314], ["O", 0.3843, 0.0974, 0.6213], ["O", 0.5584, 0.8402, 0.4134], ["P", 0.3282, 0.494, 0.6142], ["P", 0.5057, 0.0171, 0.8276], ["P", 0.6267, 0.9128, 0.3529], ["P", 0.3502, 0.1273, 0.7172], ["O", 0.8329, 0.6832, 0.7496], ["O", 0.2415, 0.0907, 0.7451], ["P", 0.8677, 0.5168, 0.5067], ["O", 0.9944, 0.3607, 0.3488], ["O", 0.744, 0.9622, 0.1346], ["P", 0.8662, 0.8012, 0.7323], ["O", 0.7872, 0.9702, 0.5403], ["P", 0.2076, 0.9108, 0.8918], ["O", 0.6387, 0.0121, 0.4139], ["O", 0.3873, 0.7519, 0.9753], ["O", 0.0968, 0.1642, 0.5934], ["P", 0.5229, 0.8219, 0.5236], ["O", 0.5829, 0.2303, 0.712], ["O", 0.0026, 0.7618, 0.0074], ["P", 0.4667, 0.9907, 0.0287], ["O", 0.8172, 0.4976, 0.7548], ["O", 0.9768, 0.474, 0.4959], ["O", 0.8791, 0.588, 0.5981], ["O", 0.8715, 0.5963, 0.4189], ["O", 0.9164, 0.1955, 0.6521], ["O", 0.1084, 0.2144, 0.3499], ["O", 0.1328, 0.3902, 0.4796], ["P", 0.6811, 0.229, 0.7526], ["O", 0.4809, 0.7212, 0.526], ["O", 0.4133, 0.0866, 0.8084], ["O", 0.0213, 0.2706, 0.1809], ["P", 0.2077, 0.7993, 0.217], ["P", 0.1773, 0.1192, 0.8386], ["P", 0.9306, 0.0902, 0.3783], ["O", 0.2572, 0.4127, 0.3372], ["O", 0.5418, 0.5946, 0.664], ["O", 0.5958, 0.0461, 0.6112], ["O", 0.9472, 0.8023, 0.6612], ["O", 0.9267, 0.1888, 0.3202], ["O", 0.043, 0.6473, 0.1539], ["O", 0.614, 0.0999, 0.1865], ["O", 0.2631, 0.8816, 0.8058], ["P", 0.8012, 0.3075, 0.8512]]}, "structure_after_r2scan": {"lattice_angstrom": [[13.414, 0.778, -0.818], [0.778, 12.782, 0.624], [-0.818, 0.624, 13.719]], "sites_fractional": [["O", 0.0717, 0.5252, 0.9057], ["O", 0.7955, 0.0839, 0.3644], ["O", 0.5235, 0.9227, 0.7316], ["P", 0.218, 0.4606, 0.722], ["P", 0.3379, 0.282, 0.8477], ["O", 0.2366, 0.494, 0.2932], ["O", 0.7092, 0.352, 0.7803], ["P", 0.0783, 0.5891, 0.8153], ["P", 0.6661, 0.0021, 0.148], ["O", 0.4718, 0.9179, 0.5486], ["P", 0.9637, 0.3113, 0.2987], ["O", 0.588, 0.9425, 0.2433], ["O", 0.4246, 0.2809, 0.9192], ["P", 0.6391, 0.6356, 0.431], ["P", 0.1397, 0.684, 0.0689], ["P", 0.9669, 0.1818, 0.581], ["O", 0.1439, 0.4072, 0.6676], ["O", 0.0891, 0.626, 0.3363], ["P", 0.1863, 0.3887, 0.4483], ["O", 0.3481, 0.7393, 0.1362], ["O", 0.5368, 0.5865, 0.6614], ["O", 0.5052, 0.913, 0.9075], ["O", 0.9276, 0.8277, 0.861], ["P", 0.4937, 0.6132, 0.56], ["O", 0.6084, 0.9413, 0.0625], ["O", 0.6184, 0.0431, 0.8458], ["O", 0.46, 0.8502, 0.0679], ["P", 0.1626, 0.6034, 0.2704], ["O", 0.7379, 0.1694, 0.7261], ["O", 0.2008, 0.0304, 0.8965], ["O", 0.2248, 0.2857, 0.4975], ["O", 0.7322, 0.9018, 0.3932], ["O", 0.8955, 0.1773, 0.4815], ["O", 0.6296, 0.8536, 0.6023], ["O", 0.2459, 0.4833, 0.4852], ["O", 0.3841, 0.5832, 0.5279], ["P", 0.5543, 0.9572, 0.6261], ["O", 0.3014, 0.5034, 0.662], ["O", 0.6442, 0.7271, 0.4995], ["O", 0.0855, 0.7128, 0.8285], ["O", 0.6167, 0.6627, 0.326], ["P", 0.8571, 0.1525, 0.7549], ["O", 0.2555, 0.2097, 0.8806], ["O", 0.2805, 0.8678, 0.9906], ["O", 0.1041, 0.878, 0.9073], ["O", 0.349, 0.2495, 0.7394], ["O", 0.9049, 0.0456, 0.7841], ["P", 0.9748, 0.3976, 0.4813], ["O", 0.2765, 0.8715, 0.2498], ["O", 0.081, 0.184, 0.7989], ["O", 0.7115, 0.2148, 0.8954], ["O", 0.162, 0.7869, 0.1226], ["O", 0.9957, 0.3024, 0.5597], ["O", 0.2169, 0.643, 0.0127], ["O", 0.2775, 0.3987, 0.8192], ["P", 0.0355, 0.7896, 0.895], ["P", 0.7444, 0.0157, 0.4393], ["O", 0.9886, 0.0356, 0.3868], ["P", 0.8724, 0.5836, 0.7458], ["O", 0.4281, 0.0482, 0.014], ["O", 0.4182, 0.3815, 0.5702], ["P", 0.3774, 0.7804, 0.0313], ["O", 0.8771, 0.237, 0.8296], ["O", 0.253, 0.6735, 0.2658], ["O", 0.7494, 0.875, 0.7704], ["O", 0.7744, 0.4084, 0.5925], ["O", 0.989, 0.5946, 0.7293], ["O", 0.1749, 0.5681, 0.7612], ["O", 0.373, 0.1111, 0.6125], ["O", 0.5446, 0.8748, 0.4043], ["P", 0.3448, 0.4737, 0.5628], ["P", 0.5293, 0.9937, 0.8212], ["P", 0.6171, 0.9391, 0.3506], ["P", 0.3522, 0.132, 0.7093], ["O", 0.8332, 0.6869, 0.7857], ["O", 0.2441, 0.1056, 0.7351], ["P", 0.8096, 0.5062, 0.5606], ["O", 0.9087, 0.3843, 0.3871], ["O", 0.7656, 0.9437, 0.1787], ["P", 0.8429, 0.8163, 0.7524], ["O", 0.7809, 0.0117, 0.5422], ["P", 0.216, 0.9084, 0.8876], ["O", 0.6237, 0.0481, 0.3971], ["O", 0.4056, 0.7024, 0.9675], ["O", 0.0537, 0.1032, 0.6056], ["P", 0.5518, 0.8199, 0.5174], ["O", 0.5561, 0.2446, 0.7468], ["O", 0.0364, 0.731, 0.002], ["P", 0.4968, 0.9526, 0.0149], ["O", 0.8607, 0.4854, 0.8008], ["O", 0.9203, 0.4931, 0.5263], ["O", 0.8227, 0.5951, 0.6319], ["O", 0.7463, 0.5698, 0.4647], ["O", 0.8892, 0.2051, 0.6538], ["O", 0.0622, 0.2714, 0.3576], ["O", 0.0752, 0.4401, 0.4658], ["P", 0.6615, 0.2418, 0.7824], ["O", 0.4709, 0.7386, 0.5243], ["O", 0.4237, 0.0675, 0.7998], ["O", 0.9405, 0.3762, 0.2054], ["P", 0.2628, 0.7802, 0.1989], ["P", 0.1846, 0.138, 0.8225], ["P", 0.9075, 0.1199, 0.3837], ["O", 0.1804, 0.4095, 0.3283], ["O", 0.5585, 0.5695, 0.4787], ["O", 0.5878, 0.0593, 0.6121], ["O", 0.905, 0.8183, 0.6727], ["O", 0.8917, 0.2167, 0.3025], ["O", 0.1121, 0.6097, 0.1563], ["O", 0.6287, 0.1136, 0.1422], ["O", 0.2504, 0.8706, 0.8003], ["P", 0.7895, 0.3087, 0.8822]]}, "run_times": ["r²SCAN and HSE06 on the channel's crystal in our DFT code (4 atoms): 11 s on 16 vCPUs (Intel Xeon).", "melt, quench and vibrations of the glass with PET-MAD, 6 runs (112 atoms): 2,227 to 4,585 s each on 4 vCPUs (AMD EPYC).", "r²SCAN relaxation of the glass in our DFT code, 6 runs (112 atoms): 419 to 1,302 s each on 16 vCPUs (AMD EPYC, Intel Xeon).", "levels of the glass in our DFT code, once with HSE06 and twice with dielectric-dependent PBE0, 6 runs (112 atoms): 231 to 445 s each on 16 vCPUs (AMD EPYC, Intel Xeon).", "melt and quench of the insulator on the channel with PET-MAD, 10 runs (289 atoms): 955 to 2,110 s each on 16 vCPUs (AMD EPYC, Intel Xeon).", "r²SCAN relaxation of the stack in our DFT code, 10 runs (379 atoms): 726 to 1,161 s each on 16 vCPUs (AMD EPYC, Intel Xeon)."]}